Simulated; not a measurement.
{"material": "amorphous SiO₂/largely crystalline HfO₂ with an oxide layer of 75% Gd and 25% Ra", "family": "dipole layers between amorphous silica and largely crystalline hafnia", "design": {"dopant": "Gd", "codopant": "Ra", "share": 25}, "added_cations_1e14_per_cm2": {"Gd": 5.44, "Ra": 1.81}, "method": "Learned potentials made this structure. NEP89 quenched the two films, and PET-MAD relaxed them, and then, with every mass set to 25 u, melted the middle of the stack at 5000 K, held it at 3200 K for 4.5 ps, cooled it to 1400 K in 9 ps and then to 100 K, and relaxed it. r²SCAN in VASP at 420 eV (PAW, Γ point, dipole correction) then relaxed it for up to 12 steps, towards 0.12 eV/Å. Atoms tagged 0 stayed where the potentials put them, and those tagged 2 moved as one body. A threshold shift is the vacuum step of a blank, which is the same stack with a layer of HfO₂, less this stack's. The learned potential is poor for open 4f shells, so it melted Y in place of Gd, and only the DFT relaxation tells the two apart. There Gd is trivalent, with its 4f electrons held in the core, so their levels are left out of the gap. Our DFT code has no PAW file of Eu, Gd or Yb with 4f in the core, so VASP calculated these cells. The undoped ones are our DFT code's.", "check_against_measurements": "This method missed its check: for six elements, differences between mean shifts were 0.32 V off, where 0.25 was allowed and predicting no change gives 0.44. That supports a large change's direction, and not its size. The other quantities are unchecked. Measured with Gd alone, in other stacks: about −0.35 V from a cap of unknown dose, though +0.11 V without the gate's silicon overlayer (Caraveo-Frescas et al., Applied Physics Letters, 2012). No measured shift was compared for Ra.", "limits": "There is no silicon channel, gate metal or fixed charge, and the layer was put at the interface by hand. The potentials have no explicit long-range electrostatics. PET-MAD's energies favour large dipoles more than r²SCAN's do, so it probably exaggerates differences between layers. The slab's free faces can set its gap. The melt's height is fixed by an assumed volume for each oxide, which the added thickness mostly repeats.", "note": "This is one small glass. Its step scatters from glass to glass by 0.6 to 1.2 V, depending on the layer, so only the mean of many is a prediction. A state's shares are of its weight inside VASP's PAW spheres, and another division would give other shares.", "zero_of_the_shifts": "The blank only adds HfO₂ to HfO₂, which should shift nothing, yet its vacuum step lies 0.26 ± 0.05 V from that of the stack with no layer, for an unknown cause. So the zero of these shifts is unsure by about that much, and those from the blank were mostly more negative than the measured ones.", "threshold_shift_of_all_cells_V": {"mean": -0.665, "standard_error": 0.073, "cells": 128, "mean_from_the_stack_with_no_layer": -0.4}, "r2SCAN": {"vacuum_step_hafnia_less_silica_eV": -1.726, "slab_gap_eV": 3.988, "highest_filled_state_shares": {"Si": 0.0, "O": 0.93, "Hf": 0.0, "Gd": 0.06, "Ra": 0.0}, "lowest_empty_state_shares": {"Si": 0.0, "O": 0.15, "Hf": 0.85, "Gd": 0.0, "Ra": 0.0}, "threshold_shift_V": -0.578, "largest_force_left_eV_per_angstrom": 0.231, "dopants": {"Gd": {"effective_coordination_number": 5.71, "oxygen_bond_angstrom": 2.307, "share_of_its_oxygens_on_Si": 0.41, "share_of_its_oxygens_on_Hf": 0.59}, "Ra": {"effective_coordination_number": 6.53, "oxygen_bond_angstrom": 2.863, "share_of_its_oxygens_on_Si": 0.57, "share_of_its_oxygens_on_Hf": 0.57}}, "Si_O_Si_bridges": 44, "oxygens_on_one_Si": 9, "O_O_bonds": 0}, "structure_from_the_learned_potentials": {"cell_angstrom": [10.5, 10.5, 30.0], "elements": "Si O Si Si Si O O Si O O Si O O O O O Si O Si O O O O Si O Si Si O O O O Si O O O Si Si Si O O O Si Si Si Si O Si O O O O O O Si O O Si O O O O O O O O O Si O O Si O O Hf Hf O O O O Hf O Hf O O O O O O O Hf O O O O Hf Hf O O O Hf Hf O O Hf Hf O O O Hf O O O O O O O Hf Hf O Hf O O O O O O O O Hf O Hf O Hf Hf O O Hf O Hf O Hf O Hf Hf O Gd Gd O Gd Ra O O O Gd O O Gd O O Gd O O O Ra", "tags": "0001010000011000011101010110001101000011101101101010110000110100111010112122212111221112112122221221222122112211222122111122111212112112212211111111111111111111111", "positions_angstrom": [[4.517, 4.554, 6.465], [3.075, 4.313, 7.158], [4.161, 9.939, 6.482], [6.513, 8.878, 12.585], [8.043, 7.101, 6.548], [4.311, 0.628, 10.506], [4.951, 3.144, 5.808], [3.866, 0.668, 8.963], [1.1, 3.578, 8.825], [8.564, 9.489, 8.913], [5.426, 1.963, 6.825], [9.716, 0.027, 11.236], [3.671, 2.773, 20.758], [9.339, 2.092, 8.553], [1.422, 2.11, 6.717], [8.844, 5.83, 5.951], [1.598, 0.598, 7.298], [7.202, 8.777, 14.014], [3.963, 10.49, 11.944], [7.24, 9.586, 11.281], [9.036, 8.365, 6.609], [5.316, 5.402, 14.778], [6.899, 2.22, 7.391], [5.824, 4.495, 13.502], [2.257, 0.732, 8.777], [5.047, 6.344, 11.354], [8.69, 9.418, 10.571], [7.51, 6.721, 8.045], [4.508, 1.939, 8.179], [8.569, 0.456, 6.656], [10.303, 9.159, 13.407], [10.115, 7.796, 12.519], [5.689, 4.797, 7.572], [1.759, 2.708, 11.962], [2.621, 10.382, 6.262], [6.006, 6.187, 8.344], [9.541, 4.578, 6.666], [8.461, 1.982, 7.172], [5.981, 7.395, 12.144], [5.7, 6.03, 9.914], [9.196, 7.983, 11.194], [9.264, 9.726, 7.446], [2.14, 1.864, 13.317], [10.265, 5.351, 14.247], [1.624, 3.633, 7.272], [9.823, 2.201, 12.612], [10.003, 0.378, 12.84], [5.227, 0.574, 6.01], [4.823, 5.006, 12.276], [0.638, 4.596, 6.407], [3.536, 1.124, 13.024], [5.017, 7.252, 7.623], [9.554, 6.694, 13.613], [2.575, 7.851, 12.108], [9.304, 4.631, 8.3], [4.519, 5.859, 5.474], [5.155, 7.275, 5.997], [0.322, 10.137, 7.491], [2.761, 9.423, 11.729], [1.031, 0.668, 13.516], [6.736, 7.377, 5.613], [5.754, 2.908, 13.887], [4.384, 8.617, 5.575], [4.37, 9.854, 8.121], [2.879, 7.682, 13.693], [9.935, 3.794, 10.724], [0.273, 3.352, 12.016], [8.979, 3.137, 6.15], [3.556, 6.967, 11.176], [10.008, 3.449, 9.185], [5.193, 9.84, 12.744], [0.435, 4.626, 12.975], [3.652, 2.946, 23.006], [1.66, 6.624, 20.458], [8.895, 1.535, 22.521], [3.654, 1.573, 24.48], [1.905, 4.063, 22.704], [3.676, 0.153, 20.643], [0.153, 2.949, 23.002], [7.343, 5.485, 20.432], [5.348, 1.277, 20.316], [7.851, 4.725, 17.501], [5.401, 1.535, 22.52], [3.65, 6.833, 24.451], [7.104, 2.739, 20.867], [8.786, 7.804, 18.717], [0.046, 9.014, 16.673], [1.907, 9.32, 22.692], [5.563, 6.732, 20.35], [0.511, 3.817, 17.257], [7.153, 4.394, 24.525], [0.086, 8.072, 20.837], [3.649, 4.391, 24.526], [0.156, 8.203, 22.972], [5.401, 5.541, 24.09], [8.901, 4.06, 22.709], [9.274, 4.313, 15.022], [3.658, 9.629, 24.51], [8.905, 0.279, 24.098], [0.023, 9.031, 18.685], [5.4, 4.061, 22.714], [0.155, 4.394, 24.519], [7.155, 8.2, 22.976], [3.741, 3.786, 18.752], [0.152, 6.833, 24.444], [5.398, 6.788, 22.498], [2.249, 2.778, 14.649], [8.933, 6.72, 20.393], [5.41, 9.318, 22.695], [1.905, 6.793, 22.494], [10.381, 1.485, 16.447], [8.575, 2.624, 18.773], [7.15, 1.575, 24.482], [0.157, 9.631, 24.51], [0.154, 1.574, 24.471], [8.781, 1.455, 20.379], [3.657, 8.201, 22.974], [7.15, 6.834, 24.453], [6.991, 3.98, 19.138], [7.152, 8.02, 20.83], [2.501, 2.138, 18.491], [10.49, 5.601, 19.955], [8.897, 6.79, 22.495], [7.159, 9.63, 24.516], [9.117, 10.4, 19.121], [5.233, 5.147, 19.135], [3.648, 7.642, 20.736], [1.904, 5.541, 24.083], [8.676, 0.548, 13.775], [7.15, 2.947, 23.007], [1.479, 10.272, 19.308], [7.095, 9.343, 18.947], [8.902, 5.541, 24.085], [7.836, 2.006, 15.906], [7.072, 0.226, 20.511], [5.408, 0.279, 24.099], [1.908, 1.537, 22.519], [9.145, 3.233, 16.905], [8.905, 9.318, 22.693], [1.908, 0.279, 24.096], [2.857, 7.286, 16.339], [2.026, 1.394, 20.361], [1.719, 2.192, 16.569], [1.634, 7.675, 18.739], [8.909, 10.41, 15.812], [1.829, 8.982, 15.324], [1.053, 7.358, 11.895], [3.201, 5.775, 14.844], [7.263, 6.862, 15.759], [7.312, 9.572, 16.971], [5.563, 7.92, 18.772], [0.919, 5.853, 15.246], [3.56, 9.158, 19.017], [2.633, 0.326, 16.208], [5.489, 2.618, 18.674], [8.004, 2.748, 13.815], [2.533, 5.199, 19.415], [5.328, 10.482, 18.668], [1.466, 5.775, 17.444], [0.172, 2.192, 20.799], [3.133, 4.233, 16.869], [7.36, 4.738, 13.145], [5.296, 1.058, 15.854]]}, "structure_after_r2SCAN": {"cell_angstrom": [10.5, 10.5, 30.0], "elements": "Si O Si Si Si O O Si O O Si O O O O O Si O Si O O O O Si O Si Si O O O O Si O O O Si Si Si O O O Si Si Si Si O Si O O O O O O Si O O Si O O O O O O O O O Si O O Si O O Hf Hf O O O O Hf O Hf O O O O O O O Hf O O O O Hf Hf O O O Hf Hf O O Hf Hf O O O Hf O O O O O O O Hf Hf O Hf O O O O O O O O Hf O Hf O Hf Hf O O Hf O Hf O Hf O Hf Hf O Gd Gd O Gd Ra O O O Gd O O Gd O O Gd O O O Ra", "tags": "0001010000011000011101010110001101000011101101101010110000110100111010112122212111221112112122221221222122112211222122111122111212112112212211111111111111111111111", "positions_angstrom": [[4.517, 4.554, 6.465], [3.075, 4.313, 7.158], [4.161, 9.939, 6.482], [6.41, 8.745, 12.51], [8.043, 7.101, 6.548], [4.238, 0.597, 10.531], [4.951, 3.144, 5.808], [3.866, 0.668, 8.963], [1.1, 3.578, 8.825], [8.564, 9.489, 8.913], [5.426, 1.963, 6.825], [9.674, -0.129, 11.132], [3.051, 2.613, 20.57], [9.339, 2.092, 8.553], [1.422, 2.11, 6.717], [8.844, 5.83, 5.951], [1.598, 0.598, 7.298], [7.153, 8.631, 13.912], [3.854, 10.349, 11.916], [7.142, 9.44, 11.204], [9.036, 8.365, 6.609], [4.829, 5.046, 14.695], [6.899, 2.22, 7.391], [5.418, 4.294, 13.364], [2.257, 0.732, 8.777], [4.908, 6.261, 11.279], [8.601, 9.3, 10.51], [7.51, 6.721, 8.045], [4.508, 1.939, 8.179], [8.569, 0.456, 6.656], [10.063, 8.905, 13.272], [9.949, 7.572, 12.312], [5.689, 4.797, 7.572], [1.701, 2.472, 12.007], [2.621, 10.382, 6.262], [6.006, 6.187, 8.344], [9.541, 4.578, 6.666], [8.461, 1.982, 7.172], [5.821, 7.269, 12.149], [5.686, 6.006, 9.894], [9.055, 7.813, 10.989], [9.264, 9.726, 7.446], [1.963, 1.576, 13.352], [9.974, 5.172, 14.117], [1.624, 3.633, 7.272], [9.753, 2.05, 12.558], [9.842, 0.211, 12.728], [5.227, 0.574, 6.01], [4.588, 4.888, 12.073], [0.638, 4.596, 6.407], [3.359, 0.833, 13.112], [5.017, 7.252, 7.623], [9.307, 6.376, 13.229], [2.422, 7.723, 11.996], [9.304, 4.631, 8.3], [4.519, 5.859, 5.474], [5.155, 7.275, 5.997], [0.322, 10.137, 7.491], [2.653, 9.3, 11.628], [0.837, 0.384, 13.481], [6.736, 7.377, 5.613], [5.398, 2.679, 13.52], [4.384, 8.617, 5.575], [4.37, 9.854, 8.121], [2.617, 7.523, 13.594], [9.958, 3.741, 10.746], [0.249, 3.193, 12.036], [8.979, 3.137, 6.15], [3.444, 6.918, 11.034], [10.008, 3.449, 9.185], [5.109, 9.712, 12.674], [0.476, 4.403, 13.084], [3.011, 2.771, 22.748], [1.107, 6.625, 20.214], [8.254, 1.36, 22.263], [3.013, 1.399, 24.223], [1.264, 3.889, 22.446], [3.018, 0.002, 20.282], [-0.488, 2.774, 22.744], [6.78, 5.358, 20.103], [4.696, 1.116, 20.048], [7.273, 4.438, 17.198], [4.76, 1.36, 22.262], [3.009, 6.659, 24.194], [6.494, 2.608, 20.616], [8.114, 7.685, 18.454], [-0.588, 8.755, 16.448], [1.266, 9.146, 22.434], [4.931, 6.647, 20.088], [-0.032, 3.472, 17.056], [6.512, 4.219, 24.267], [-0.557, 7.938, 20.611], [3.008, 4.217, 24.269], [-0.485, 8.029, 22.715], [4.76, 5.367, 23.832], [8.26, 3.886, 22.452], [8.975, 4.096, 14.813], [3.018, 9.455, 24.253], [8.264, 0.104, 23.84], [-0.633, 8.89, 18.433], [4.76, 3.887, 22.456], [-0.486, 4.219, 24.261], [6.514, 8.025, 22.719], [3.13, 3.707, 18.646], [-0.489, 6.659, 24.186], [4.757, 6.614, 22.24], [1.986, 2.361, 14.763], [8.311, 6.611, 20.114], [4.769, 9.144, 22.437], [1.264, 6.619, 22.236], [9.798, 1.141, 16.282], [7.938, 2.41, 18.514], [6.509, 1.401, 24.224], [-0.484, 9.456, 24.253], [-0.486, 1.4, 24.214], [8.136, 1.286, 20.139], [3.016, 8.026, 22.716], [6.509, 6.659, 24.195], [6.394, 3.821, 18.882], [6.53, 7.874, 20.596], [1.932, 2.033, 18.332], [9.887, 5.621, 19.447], [8.256, 6.615, 22.237], [6.518, 9.456, 24.258], [8.451, 10.229, 18.906], [4.634, 5.009, 18.984], [3.017, 7.517, 20.493], [1.263, 5.367, 23.825], [8.42, 0.379, 13.467], [6.509, 2.773, 22.75], [0.733, 10.222, 19.022], [6.456, 9.226, 18.668], [8.261, 5.367, 23.827], [7.362, 1.808, 15.547], [6.415, 0.092, 20.271], [4.767, 0.105, 23.841], [1.268, 1.362, 22.261], [8.585, 2.941, 16.669], [8.264, 9.144, 22.435], [1.267, 0.105, 23.838], [2.432, 7.306, 16.359], [1.388, 1.229, 20.134], [1.107, 1.774, 16.515], [1.016, 7.624, 18.507], [8.277, 10.048, 15.476], [1.282, 8.743, 15.164], [0.912, 7.218, 11.696], [2.799, 5.687, 14.987], [6.928, 6.51, 15.49], [6.626, 9.461, 16.719], [4.938, 7.808, 18.522], [0.408, 5.919, 15.205], [2.906, 9.095, 18.408], [2.106, -0.079, 16.396], [4.852, 2.519, 18.451], [7.653, 2.563, 13.501], [1.893, 5.04, 19.394], [4.746, 10.405, 18.382], [0.692, 5.527, 17.412], [-0.48, 2.051, 20.578], [2.557, 4.328, 16.847], [6.969, 4.68, 13.205], [4.793, 1.047, 15.765]]}, "run_times": ["melt and quench of 2 cells with the learned potential PET-MAD, 64 runs (163 atoms): 2,218 to 5,334 s each on 4 vCPUs (AMD EPYC, Intel Xeon).", "r²SCAN relaxation in VASP, 128 runs (163 atoms): 1,166 to 4,806 s each on 16 vCPUs (AMD EPYC, Intel Xeon).", "HSE06 single point in VASP, 4 runs (163 atoms): 1,309 to 2,585 s each on 16 vCPUs (AMD EPYC, Intel Xeon)."]}